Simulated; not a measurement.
{"property": "core-level binding energies and their shifts (XPS)", "surface": "bare Al(111)", "species": "Hf(NEtMe)4 (tetrakis(ethylmethylamido)hafnium), adsorbed whole. 2 of its N are each bonded to 1 Al of the surface; its Hf is bonded to 2 Al of the surface.", "structure_from": "r²SCAN+rVV10 in our DFT code relaxed it, after a search with a learned potential. It's the lowest structure found in which the adsorbate stays whole, and its reactions, which may lead lower, weren't searched for. In that functional it lies at -1.52 eV from the clean slab and the free adsorbate.", "series": ["Core levels after adsorption of compounds of Hf on bare Al(111), changing the ligands", "Core levels after adsorption of Hf(NEtMe)4 on the close-packed faces of bare metals, changing the metal"], "slab": "The slab was cut from the bulk crystal, with 4 atomic layers. The lowest 2 are held at the bulk's places. Its pattern was then repeated in a wider cell. Here its cell has 84 Al, Hf, 12 C, 4 N and 32 H in all, on 1.45 nm², which makes 0.69 of the added species per nm².", "definition": "A binding energy is the energy that takes one electron out of that atom's core shell, with the other electrons relaxed and the nuclei held, as in the main line of an X-ray photoelectron spectrum (XPS). It counts from the Fermi level. For a shift from a gas, the clean face's work function is added. A shift is this line less the other, so that a positive one is a higher binding energy. Its initial-state part is the change in the depth of the shell's Kohn–Sham level without a hole, and its final-state part is the rest, which is negative where the hole is better screened. Satellites, multiplets and vibrations are left out.", "method": "Plane-wave PAW DFT in VASP 6.6.1, in r²SCAN, RPBE and PBEsol, all on that one structure, with a cutoff of 450 eV, real-space projectors, Gaussian smearing of 0.15 eV, a shifted 3×3 mesh, and the Coulomb kernel cut off across the vacuum. The PAW files are Al_GW, Hf_sv_GW, C, N_GW and H. Each energy is the difference of two self-consistent total energies, with and without the hole (ΔSCF). The hole is spherical and has no spin, and the rest of the core is frozen. The runs have no spin. The electron goes to the Fermi level. Our own classical correction, for a charge and its mirror image with the calculated dipole, takes out the repulsion of the hole's periodic images. Charges are Bader's, from critic2, and count the hole's own. They're only a rough guide to a shift, since a hole makes its atom's basin swell, and the border between two atoms of one element moves easily. So a species' gain of Bader electrons overstates what the hole draws from the slab, most of all where its atom is bonded to the surface. A bond here is a distance within about 0.4 Å of the sum of two covalent radii.", "scale": "The calculation gives only differences, so each functional is made to match one measured line of each element, which no shift depends on: Hf 4f7/2 at 14.2 eV from the Fermi level in hafnium (as given by the X-Ray Data Booklet); N 1s at 405.52 eV in NH3 gas (as given by Jana and Herbert, 2023); C 1s at 290.84 eV in CH4 gas (as given by Wang and Chong, 2025); Al 2p3/2 at 72.7 eV from the Fermi level in aluminium (as given by Preobrajenski et al., 2021).", "known_errors": "Our lab check was on faces of metals, clean and with atoms or small molecules. r²SCAN missed 19 measured shifts of the substrate's own top atoms by 0.07 eV on average, or 20% of their mean size (RPBE by 0.06 eV and PBEsol by 0.06 eV), and by 0.1 at most, and had the right sign in 15 of the 15 of 0.2 eV or more. It missed 34 binding energies by 0.20 eV on average, or 0.05% (RPBE by 0.26 eV and PBEsol by 0.27 eV), and by 0.7 at most. In a change of those from one species or surface to another it missed by 0.29 eV, or 23% of the changes' mean size. That met our own marks. It had no case like this one, with such a species on this sort of substrate, so these values' errors may be larger. A transition metal's own line in a compound is less sure: r²SCAN missed 6 measured shifts of Ti, Cr, Fe and Co between gases by 0.45 eV on average, or 18% (HSE06 by 0.30 eV). The scale of Hf is set in a metallic crystal, and carries over to other materials less well. On such scales r²SCAN's binding energies of gases were off from measurements by -0.1 to +0.1 eV for Sn, -1.2 to -0.3 eV for Ti, -1.1 to -0.3 eV for Cr, +0.3 to +0.4 eV for Fe and +0.2 to +0.9 eV for Co (at most 0.3%), and no other element was tested. A distance between such a line and another element's has that error too, and shifts between like compounds should be surer. On the molecules by which we chose the PAW files, r²SCAN's shifts differed on average from those of all-electron PySCF, whose whole core relaxes, by 0.04 eV for Hf (2%; 3 molecules; 0.25 eV in the final-state part alone), 0.04 eV for N (1%; 8 molecules; 0.02 eV in the final-state part alone), 0.05 eV for C (1%; 10 molecules; 0.03 eV in the final-state part alone) and 0.15 eV for Al (6%; 6 molecules; 0.09 eV in the final-state part alone). In tests on Al, Cu or Ru, a line moved by 0.02 eV on average and 0.07 at most with the holes twice as far apart, at the same coverage (6 holes, in PBEsol); by 0.01 eV on average and 0.02 at most with a finer k-mesh (6 holes, in PBEsol); by 0.04 eV on average and 0.14 at most with a cutoff of 600 eV and exact projectors (6 holes, in r²SCAN). At the top of a tall species the holes' distance moved one by 0.11 eV. No thicker slab of a metal was tested. No shift of a surface species from a free molecule was checked against measurements, and such a one also has the error of the face's vacuum level. The lines are for this coverage, and include the field of the species in the other cells. In three PBEsol tests outside metals, a quarter of the coverage moved a line by 0.14 to 0.37 eV, or 14 to 27% of the species' change to the vacuum level. A line also depends on its structure: bonds 0.02 Å shorter moved one molecule's Hf 4f by 0.22 eV.", "substrate": {"about": "Its own lines are of a hole in a supercell of 64 atoms of the bulk crystal, at the slab's calculated lattice. The scales' crystals have lattices of their own, so even a pure metal's line can differ a little from the one that sets its scale.", "binding_energy_eV": {"Al 2p3/2": {"r²SCAN": 72.65, "RPBE": 72.64, "PBEsol": 72.64}}, "clean_face's_work_function_eV": {"r²SCAN": 4.07, "RPBE": 3.97, "PBEsol": 4.1}, "work_function_with_the_species_in_r²SCAN_eV": 2.85}, "lines": [{"line": "Hf 4f7/2", "atom": "Hf1", "which_is": "Hf in Hf(NEtMe)4, bonded to 4 N, and to 2 Al of the surface", "atoms_like_it_with_itself": 1, "bond_lengths_ang": {"N": [2.02, 2.03, 2.33, 2.37], "surface Al": [3.23, 3.25]}, "height_over_the_clean_face's_outermost_heavy_atom_ang": 3.0, "binding_energy_eV": {"r²SCAN": 15.92, "RPBE": 15.79, "PBEsol": 15.67}, "shifts": [{"from": "free Hf(NEtMe)4's Hf bonded to 4 N", "eV": {"r²SCAN": -0.15, "RPBE": -0.19, "PBEsol": -0.09}, "initial-state_part_in_r²SCAN_eV": 2.26, "final-state_part_in_r²SCAN_eV": -2.41}], "in_r²SCAN": {"bader_charge_without_and_with_the_hole_e": [2.17, 1.79], "species'_gain_of_bader_electrons_with_the_hole": 1.1, "correction_for_the_hole's_images_already_included_eV": 0.0}}, {"line": "N 1s", "atom": "N2", "which_is": "N in Hf(NEtMe)4, bonded to 2 C and Hf, and to Al of the surface", "atoms_like_it_with_itself": 2, "bond_lengths_ang": {"C": [1.48, 1.49], "Hf": [2.37], "surface Al": [1.98]}, "height_over_the_clean_face's_outermost_heavy_atom_ang": 2.6, "binding_energy_eV": {"r²SCAN": 398.7, "RPBE": 398.69, "PBEsol": 398.84}, "shifts": [{"from": "free Hf(NEtMe)4's N bonded to 2 C and Hf", "eV": {"r²SCAN": 0.02, "RPBE": -0.03, "PBEsol": 0.02}, "initial-state_part_in_r²SCAN_eV": 1.89, "final-state_part_in_r²SCAN_eV": -1.87}], "in_r²SCAN": {"bader_charge_without_and_with_the_hole_e": [-1.46, -1.3], "species'_gain_of_bader_electrons_with_the_hole": 0.48, "correction_for_the_hole's_images_already_included_eV": -0.02}}, {"line": "C 1s", "atom": "C3", "which_is": "C in Hf(NEtMe)4, bonded to 2 H, N and C", "atoms_like_it_with_itself": 4, "bond_lengths_ang": {"H": [1.09, 1.1], "N": [1.49], "C": [1.52]}, "height_over_the_clean_face's_outermost_heavy_atom_ang": 3.4, "binding_energy_eV": {"r²SCAN": 286.05, "RPBE": 286.01, "PBEsol": 286.03}, "shifts": [{"from": "free Hf(NEtMe)4's C bonded to 2 H, N and C", "eV": {"r²SCAN": -0.69, "RPBE": -0.76, "PBEsol": -0.71}, "initial-state_part_in_r²SCAN_eV": 1.18, "final-state_part_in_r²SCAN_eV": -1.87}], "in_r²SCAN": {"bader_charge_without_and_with_the_hole_e": [0.33, -0.76], "species'_gain_of_bader_electrons_with_the_hole": 0.48, "range_of_the_like_atoms'_initial-state_shifts_from_this_one_eV": [-0.1, 0.28], "correction_for_the_hole's_images_already_included_eV": -0.03}}, {"line": "N 1s", "atom": "N4", "which_is": "N in Hf(NEtMe)4, bonded to 2 C and Hf", "atoms_like_it_with_itself": 2, "bond_lengths_ang": {"C": [1.45, 1.46], "Hf": [2.02]}, "height_over_the_clean_face's_outermost_heavy_atom_ang": 4.0, "doubt": "With a hole in every cell the work function is under 2 eV, so the species probably draws too many electrons. In one such test, putting the holes twice as far apart cut those by 30%, and the line by 0.11 eV.", "binding_energy_eV": {"r²SCAN": 398.6, "RPBE": 398.6, "PBEsol": 398.77}, "shifts": [{"from": "free Hf(NEtMe)4's N bonded to 2 C and Hf", "eV": {"r²SCAN": -0.09, "RPBE": -0.14, "PBEsol": -0.08}, "initial-state_part_in_r²SCAN_eV": 1.54, "final-state_part_in_r²SCAN_eV": -1.63}], "in_r²SCAN": {"bader_charge_without_and_with_the_hole_e": [-1.27, -1.19], "species'_gain_of_bader_electrons_with_the_hole": 0.65, "correction_for_the_hole's_images_already_included_eV": -0.05}}, {"line": "C 1s", "atom": "C5", "which_is": "C in Hf(NEtMe)4, bonded to 3 H and N", "atoms_like_it_with_itself": 4, "bond_lengths_ang": {"H": [1.09, 1.09, 1.1], "N": [1.48]}, "height_over_the_clean_face's_outermost_heavy_atom_ang": 3.2, "binding_energy_eV": {"r²SCAN": 285.79, "RPBE": 285.75, "PBEsol": 285.73}, "shifts": [{"from": "free Hf(NEtMe)4's C bonded to 3 H and N (the mean of 4 such atoms, at 290.79 eV in r²SCAN, which lie from 290.73 to 290.92)", "eV": {"r²SCAN": -0.92, "RPBE": -0.98, "PBEsol": -0.93}, "initial-state_part_in_r²SCAN_eV": 0.99, "final-state_part_in_r²SCAN_eV": -1.91}], "in_r²SCAN": {"bader_charge_without_and_with_the_hole_e": [0.29, -0.81], "species'_gain_of_bader_electrons_with_the_hole": 0.48, "range_of_the_like_atoms'_initial-state_shifts_from_this_one_eV": [-0.03, 0.34], "correction_for_the_hole's_images_already_included_eV": -0.02}}, {"line": "C 1s", "atom": "C6", "which_is": "C in Hf(NEtMe)4, bonded to 3 H and C", "atoms_like_it_with_itself": 4, "bond_lengths_ang": {"H": [1.09, 1.09, 1.09], "C": [1.52]}, "height_over_the_clean_face's_outermost_heavy_atom_ang": 4.2, "doubt": "With a hole in every cell the work function is under 2 eV, so the species probably draws too many electrons. In one such test, putting the holes twice as far apart cut those by 30%, and the line by 0.11 eV. The hole draws much of an electron from the slab, although it lies over 4 Å above the surface. That state may be weak in a spectrum, whose main line would then lie higher.", "binding_energy_eV": {"r²SCAN": 285.6, "RPBE": 285.59, "PBEsol": 285.57}, "shifts": [{"from": "free Hf(NEtMe)4's C bonded to 3 H and C", "eV": {"r²SCAN": -0.43, "RPBE": -0.5, "PBEsol": -0.43}, "initial-state_part_in_r²SCAN_eV": 1.06, "final-state_part_in_r²SCAN_eV": -1.49}], "in_r²SCAN": {"bader_charge_without_and_with_the_hole_e": [0.01, -1.1], "species'_gain_of_bader_electrons_with_the_hole": 0.5, "range_of_the_like_atoms'_initial-state_shifts_from_this_one_eV": [-0.03, 0.37], "correction_for_the_hole's_images_already_included_eV": -0.07}}, {"line": "Al 2p3/2", "atom": "Al7", "which_is": "surface Al bonded to 6 Al, and to N of the species", "atoms_like_it_with_itself": 2, "bond_lengths_ang": {"Al": [2.85, 2.85, 2.88, 2.9, 2.9, 2.92], "species N": [1.98]}, "height_over_the_clean_face's_outermost_heavy_atom_ang": 0.6, "binding_energy_eV": {"r²SCAN": 72.98, "RPBE": 73.01, "PBEsol": 73.01}, "shifts": [{"from": "the substrate's own line", "eV": {"r²SCAN": 0.33, "RPBE": 0.37, "PBEsol": 0.36}, "initial-state_part_in_r²SCAN_eV": 0.29, "final-state_part_in_r²SCAN_eV": 0.04}], "in_r²SCAN": {"bader_charge_without_and_with_the_hole_e": [0.78, -0.34], "correction_for_the_hole's_images_already_included_eV": 0.0}}, {"line": "Al 2p3/2", "atom": "Al8", "which_is": "surface Al bonded to 9 Al, and to Hf of the species", "atoms_like_it_with_itself": 2, "bond_lengths_ang": {"Al": "2.81 to 2.90", "species Hf": [3.23]}, "height_over_the_clean_face's_outermost_heavy_atom_ang": 0.1, "binding_energy_eV": {"r²SCAN": 72.46, "RPBE": 72.52, "PBEsol": 72.55}, "shifts": [{"from": "the substrate's own line", "eV": {"r²SCAN": -0.19, "RPBE": -0.13, "PBEsol": -0.1}, "initial-state_part_in_r²SCAN_eV": -0.14, "final-state_part_in_r²SCAN_eV": -0.05}], "in_r²SCAN": {"bader_charge_without_and_with_the_hole_e": [-0.21, -1.55], "correction_for_the_hole's_images_already_included_eV": 0.0}}], "agreement_of_the_functionals": {"shifts_whose_sign_they_agree_on": 4, "shifts_whose_sign_they_disagree_on": 0, "other_shifts_within_0.1_eV_of_zero_in_one_or_more": 4, "their_mean_span": "0.07 eV, or 19% of the shifts' mean size"}, "clean_face's_top_atoms'_binding_energies_in_r²SCAN_eV": ["Al bonded to 9 Al, 0.0 Å deep: 72.58", "Al bonded to 12 Al, 2.3 Å deep: 72.63"], "structure": {"about": "In Å, with z along the outward normal. The atoms with lines are numbered, and the rest of the species and the slab's nearest atoms follow.", "cell_ang": [[12.924, 0.0, 0.0], [-6.462, 11.193, 0.0], [0.0, 0.0, 25.0]], "atoms": ["Hf1 0.00 0.00 0.00", "N2 0.57 -2.27 -0.37", "C3 -0.40 -3.12 0.38", "N4 -1.74 -0.33 0.97", "C5 -1.64 2.75 0.17", "C6 -4.15 0.42 1.24", "Al7 0.50 -2.42 -2.34", "Al8 1.44 0.21 -2.88", "C 1.90 -0.93 3.58", "C 1.40 0.33 2.88", "N 1.43 0.26 1.42", "C 2.77 0.51 0.92", "H 1.25 -1.79 3.36", "H 2.91 -1.19 3.26", "H 1.91 -0.79 4.66", "H 2.01 1.18 3.21", "H 0.38 0.55 3.22", "H 2.79 0.50 -0.18", "H 3.13 1.50 1.23", "H 3.49 -0.24 1.25", "C -3.10 -0.32 0.42", "C -1.75 -0.84 2.33", "H -3.83 1.44 1.46", "H -4.36 -0.08 2.19", "H -5.08 0.46 0.67", "H -3.43 -1.36 0.28", "H -3.06 0.12 -0.58", "H -2.17 -0.11 3.04", "H -0.74 -1.08 2.68", "H -2.34 -1.76 2.40", "C 0.71 3.46 1.61", "C 0.72 3.16 0.12", "N -0.36 2.27 -0.38", "H 0.59 2.56 2.20", "H -0.08 4.16 1.87", "H 1.66 3.92 1.88", "H 0.67 4.12 -0.42", "H 1.68 2.72 -0.17", "H -2.48 2.24 -0.30", "H -1.77 3.83 -0.02", "H -1.70 2.58 1.25", "C -0.05 -4.60 0.52", "C 1.93 -2.55 0.15", "H -0.92 -5.13 0.92", "H 0.78 -4.76 1.21", "H 0.21 -5.06 -0.43", "H -0.51 -2.72 1.39", "H -1.37 -3.01 -0.11", "H 2.27 -3.56 -0.11", "H 1.96 -2.44 1.24", "H 2.65 -1.86 -0.28", "Al -0.40 2.30 -2.39", "Al -0.40 -5.09 -3.03", "Al 0.51 4.98 -3.01", "Al 2.36 2.86 -3.01", "Al 3.27 -1.92 -3.03", "Al 0.23 -0.89 -5.18", "Al -1.34 -0.33 -2.94", "Al 4.23 0.75 -2.98", "Al -3.16 1.81 -3.03", "Al -4.13 -0.87 -3.03", "Al 1.11 1.79 -5.25", "Al -2.25 -2.99 -2.98", "Al 2.97 -0.32 -5.28", "Al 2.35 -4.58 -3.00", "Al -2.25 4.46 -3.00", "Al -0.69 -3.50 -5.29", "Al 2.04 -2.98 -5.30", "Al -5.02 3.94 -2.97"]}, "run_times": ["the ground state of a slab in VASP, in PBEsol and then RPBE and then r²SCAN (133 atoms): 2,080 s on 16 vCPUs (AMD EPYC).", "a core hole of a slab in VASP, in PBEsol and then RPBE and then r²SCAN, 8 runs (133 atoms): 1,479 to 2,513 s each on 16 vCPUs (AMD EPYC, Intel Xeon)."]}